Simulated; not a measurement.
{"formula": "AgSb2TeS3", "space_group": "R-3m", "property": "plasma frequency and Fermi velocity", "method": {"name": "r²SCAN+rVV10", "program": "The DFT code and BoltzTraP2 26.3.1", "known_error": "In our tests on 28 metals, its plasma frequencies missed the measured ones by 13% in the median and were mostly too high, most of all in the magnets Fe and FeSn, at 1.7 and 2.6 times the measured."}, "notes": ["BoltzTraP2 interpolated the bands from 80 irreducible k-points. The sums over the Fermi surface are at 300 K, without spin–orbit coupling. The plasma frequency is Drude's, unscreened. All electrons are taken to have one mean free path λ, which isn't calculated. Correlations that make electrons heavier are left out."], "structure": {"cell": {"a": 7.933, "c": 19.776}, "sites": [["Ag", "6c", 0, 0, 0.4146], ["Sb", "3a", 0, 0, 0], ["Sb", "9d", 0.5, 0, 0.5], ["Te", "6c", 0, 0, 0.2649], ["S", "18h", 0.155, 0.845, 0.0891]], "relaxed_in": "r²SCAN+rVV10", "starting_structure": "a calculated one from the Alexandria database"}, "values": {"plasma_frequency_eV": 1.82, "rms_fermi_velocity_1e5_m_per_s": 3.05, "resistivity_times_mean_free_path_1e-16_ohm_m2": 49.8, "lowest_plasma_frequency_eV": 1.7, "highest_plasma_frequency_eV": 1.87, "resistivity_times_mean_free_path_along_best_axis_1e-16_ohm_m2": 44.5, "resistivity_times_mean_free_path_along_worst_axis_1e-16_ohm_m2": 65.4}, "ground_state": {"method": "r²SCAN+rVV10", "program": "dft", "energy_above_hull_meV_per_atom": 86, "magnetic_order": "none"}, "notes_on_the_results": {"notes": ["The plasma frequency is 1.87 eV in the ab plane and 1.70 along c, with a root mean square of 1.82. On their own k-mesh, these sums have 0.35 states per eV and atom at the Fermi level.", "The resistivity times λ is 44.5 × 10⁻¹⁶ Ω m² in the ab plane and 65.4 along c, with a harmonic mean of 49.8."]}, "run_times": {"this_property": ["r²SCAN+rVV10 single point with band energies, 3 runs (14 atoms, 5×5×5 k-mesh): from 9 s (bands at 32 k-points) to 28 s (bands at 320 k-points) on 16 vCPUs (AMD EPYC), summing to 50 s.", "BoltzTraP2, band interpolation and Boltzmann transport, 2 runs (14 atoms, 3 bands): 2 s (32 irreducible k-points) and 2 s (80 irreducible k-points) on 4 vCPUs (Intel Xeon).", "Together these used 14 vCPU-minutes."]}}